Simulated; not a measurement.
{"property": "hyperfine couplings of a paramagnetic defect, as ESR and ENDOR would see them", "host": "silicon", "formula": "Si", "defect": "In on a site of Si next to Zn on a site of Si", "symbol": "In_Si–Zn_Si", "charge": 0, "spin_S": "1/2", "method": "Every coupling is calculated by DFT, and not measured, in the plane-wave PAW program VASP 6.6.1 (a patched build), with the tensors as in Szász, Hornos, Marsman and Gali (Phys. Rev. B 88, 075202). Each is under its method's name: the screened hybrid HSE06; DD-PBE0, an unscreened hybrid with a share of 1/ε∞ = 0.089 of exact exchange (with ε∞ from HSE06 in our DFT code); the meta-GGA r²SCAN; or the GGA PBEsol. With less exact exchange a trapped carrier tends to spread further. The cell has 216 sites, on r²SCAN's lattice from our DFT code, with the Γ point alone, a cutoff of 400 eV and the PAW files In, Si_GW and Zn_GW. The starting structure and the spin came from an earlier search over sites, shapes and spins, in r²SCAN and HSE06 in our DFT code. That state was first relaxed more tightly in HSE06 in that program. HSE06 relaxed it at that spin, aiming at forces under 0.05 eV/Å. Each method was then made self-consistent at that one structure and spin, from HSE06's orbitals. To show the one k-point's error, which is probably smaller in the hybrids, PBEsol was also run on a 2×2×2 Monkhorst–Pack mesh. It leaves out the frozen core's polarisation at In, Si and Zn. No quadrupole coupling is given for In, as the field gradient there depends too much on the PAW file or on spin–orbit coupling. The calculation is scalar-relativistic, with no spin–orbit coupling, and so has no g shift and no orbital term. It has no vibrations either. Nuclear spins, moments and abundances are from EasySpin's table, after Stone (IAEA INDC(NDS)-0658 and 0650). For Zn the quadrupole moment is from Stone's later table (INDC(NDS)-0833).", "lab_check": "For nuclei other than transition-metal guests' own, the method passed its check against 73 measured couplings of 45 centres: HSE06's median error in a coupling's size was 7%, with 65 within 30%. DD-PBE0's was 7%, r²SCAN's 10% and PBEsol's 19%. HSE06's median error in 16 measured quadrupole couplings' sizes was 8%, and 58 of 71 centres had the point group of their source's model. Signs weren't checked, and many of the measured values were read from abstracts or from others' tables. Another 8 measured centres have no finished calculation.", "known_error": "In tests in HSE06 on a few centres, the largest coupling of the atom with the most spin changed by up to 7% in a cell twice as large (5 centres, in SiC, AlN, Si₃N₄ and HfO₂), by up to 3% with a higher cutoff and finer grids (9 centres), and by under 1% when relaxed further (10). In the first two of those tests, weaker couplings changed by up to 11% and 6%. All of those were at the Γ point. For five more centres in smaller cells of InGaZnO₄, In₂O₃ and ZnO, three of them at a mean-value point, the higher cutoff and finer grids changed none by over 4%. In narrower gaps the spin reaches further, and the errors are larger: for Se⁺ in Si, in PBEsol, 512 sites on a mesh changed the nearest Si's coupling by about 20%, and a weaker one by over a factor of two. Each PAW file was tested on a few small radicals or free ions, against all-electron X2C in PySCF in the same functional, with the coupling's operator by our own code. Each isotope below has VASP's error in a for the worst test with s-like spin, and for the worst with pure p or d spin, whose a comes from polarisation alone, where there was such a test. Those errors are percentages of the all-electron HSE06 value, and a positive one lies on the side away from zero. With p or d spin, much of r²SCAN's and PBEsol's difference from HSE06 in a is this error in the core's treatment, so b and the atoms' spins compare the functionals more fairly. The field gradients weren't tested in that way. Quadrupole couplings of B, Zn, Ga, Ge and In may be somewhat off. Searching 61 defects again, with three times the random moves, found a lower state at 7 of their 183 stable charges (4%).", "definitions": "Couplings are for H = S·A·I, with the state's whole spin S, and include the sign of the isotope's magnetic moment. The isotropic part a is the contact term. The axial part b is half of the dipolar principal value of largest size, so an axial tensor has a + 2b along its axis and a − b across it. At g = 2, 28.0 MHz splits a line by 1 mT. Vzz is the electric field gradient's principal value of largest size, and η is |Vxx − Vyy|/|Vzz|. In the methods other than HSE06, b and Vzz are from the principal values whose axes lie nearest to HSE06's. An atom's spin is the net spin, in electrons, of all the space that is nearer to it than to any other atom, so a vacancy's is shared among its neighbours. The parts by angular momentum are those within its PAW sphere, which misses much of a diffuse orbital and can take in some of a neighbour's. Places are in Å from the defect's middle. They and the axes are in the Cartesian frame of the primitive cell below. A small v is a vacancy.", "notes": ["In HSE06 20% of the net spin lies on the half of the cell's atoms that are furthest from the defect and from its main spins, so its couplings probably depend on the cell's size.", "In PBEsol on the mesh a level is partly filled, or a filled one lies above an empty one, so there the state isn't a gapped ground state at this spin.", "In PBEsol the largest coupling of the atom with the most spin differs between the one k-point and the mesh by 25% of the larger, so the other methods' values may be rough too.", "The energy changes little in HSE06 as the spin is shared otherwise among its atoms, so a real centre may share it otherwise, or show an average."], "structure_in_HSE06": {"in_words": "One Zn lies 0.44 Å from a 4-fold site of Si, with 3 Si at 2.34 to 2.41 Å and 1 In at 2.90 Å. One In lies on a 4-fold site of Si, with 3 Si at 2.52 to 2.54 Å and 1 Zn at 2.90 Å. Those two atoms are 2.90 Å apart.", "atoms_as_element_x_y_z_spin": ["Zn 0.86 0.82 0.82 0.08", "In -0.86 -0.82 -0.82 0.02", "Si 1.93 2.01 -0.89 0.04", "Si 1.93 -0.89 2.01 0.04", "Si -0.90 1.98 1.98 0.16", "Si -2.22 -2.22 0.78 0.01", "Si -2.22 0.78 -2.22 0.01", "Si 0.75 -2.21 -2.21 0.05"]}, "spin_on_all_atoms_by_element": {"HSE06": {"In": 0.02, "Si": 0.9, "Zn": 0.08}, "DD-PBE0": {"In": 0.02, "Si": 0.91, "Zn": 0.07}, "r²SCAN": {"In": 0.02, "Si": 0.92, "Zn": 0.07}, "PBEsol": {"In": 0.02, "Si": 0.92, "Zn": 0.06}, "PBEsol on the mesh": {"In": 0.02, "Si": 0.91, "Zn": 0.06}}, "isotopes": {"¹¹⁵In": {"I": "9/2", "γ/2π_MHz/T": 9.386, "Q_barn": 0.77, "natural_abundance_percent": 95.71, "tests_on_radicals": {"with s-like spin": {"all_electron_a_in_HSE06_MHz": 3007, "VASP's_error_percent": {"HSE06": -1, "r²SCAN": 1, "PBEsol": 4}}, "with pure p spin": {"all_electron_a_in_HSE06_MHz": -489, "VASP's_error_percent": {"HSE06": 8, "r²SCAN": 53, "PBEsol": 2}}, "VASP's_error_in_b_in_HSE06_percent": 2}}, "⁶⁷Zn": {"I": "5/2", "γ/2π_MHz/T": 2.669, "Q_barn": 0.122, "natural_abundance_percent": 4.1, "tests_on_radicals": {"with s-like spin": {"all_electron_a_in_HSE06_MHz": 577, "VASP's_error_percent": {"HSE06": -2, "r²SCAN": -1, "PBEsol": 0}}, "VASP's_error_in_b_in_HSE06_percent": 3}}, "²⁹Si": {"I": "1/2", "γ/2π_MHz/T": -8.465, "natural_abundance_percent": 4.6832, "tests_on_radicals": {"with s-like spin": {"all_electron_a_in_HSE06_MHz": -416, "VASP's_error_percent": {"HSE06": 1, "r²SCAN": -5, "PBEsol": 2}}, "with pure p spin": {"all_electron_a_in_HSE06_MHz": -145, "VASP's_error_percent": {"HSE06": 3, "r²SCAN": -15, "PBEsol": 8}}, "VASP's_error_in_b_in_HSE06_percent": -1}}}, "about_the_shells": "No symmetry was imposed on the runs. The approximate point group has those of the crystal's operations that keep the nearby atoms within 0.07 Å (0.2 Å in a flexible network, if its bonds match), and the main spins and their couplings within 15%, in HSE06 or on a mesh if one was run. Spins and tensors are averaged over it, since the supercell and its k-point often have less symmetry than the defect. Where they split like nuclei by more than that, the group found is too low. A shell is the nuclei of one element that lie about as far from the defect's middle and whose principal values match within about 5% of the largest, by symmetry or by chance. Its values are their mean, and its place, neighbours and axis are those of one of them. Only the defect's own atoms, those with the most spin and the most strongly coupled are given, and none that lies nearly as close to the defect's image in the next cell. The values are for one frozen structure, whose spin can be gathered on fewer atoms than ESR finds. A real centre that hops or tunnels between like distortions shows their average, and one on another of the host's sites may differ.", "approximate_point_group": "Cs", "shells": [{"nucleus": "¹¹⁵In", "count": 1, "role": "the defect's own", "place_Å": "-0.86 -0.82 -0.82", "from_the_nearest_atom_with_the_most_spin_Å": 3.97, "neighbours": "3 Si at 2.52 to 2.54 Å and 1 Zn at 2.90 Å", "spin_on_each_atom": {"HSE06": 0.016, "DD-PBE0": 0.019, "r²SCAN": 0.019, "PBEsol": 0.021, "PBEsol on the mesh": 0.022}, "spin_in_its_sphere_in_HSE06": {"s": -0.002, "p": 0.026, "d": 0.007}, "isotropic_a_MHz": {"HSE06": -66.8, "DD-PBE0": -51.2, "r²SCAN": -52.5, "PBEsol": -28.4, "PBEsol on the mesh": -32.6}, "axial_b_MHz": {"HSE06": 18.0, "DD-PBE0": 17.5, "r²SCAN": 17.5, "PBEsol": 16.4, "PBEsol on the mesh": 8.49}, "principal_values_in_HSE06_MHz": [-86.7, -82.9, -30.9], "axis_of_b_in_HSE06": "0.79 -0.43 -0.43"}, {"nucleus": "⁶⁷Zn", "count": 1, "role": "the defect's own", "place_Å": "0.86 0.82 0.82", "from_the_nearest_atom_with_the_most_spin_Å": 2.41, "neighbours": "3 Si at 2.34 to 2.41 Å and 1 In at 2.90 Å", "spin_on_each_atom": {"HSE06": 0.082, "DD-PBE0": 0.068, "r²SCAN": 0.066, "PBEsol": 0.058, "PBEsol on the mesh": 0.064}, "spin_in_its_sphere_in_HSE06": {"s": -0.002, "p": 0.045, "d": 0.006}, "isotropic_a_MHz": {"HSE06": -15.0, "DD-PBE0": -9.5, "r²SCAN": -8.76, "PBEsol": -3.32, "PBEsol on the mesh": -4.2}, "axial_b_MHz": {"HSE06": 7.94, "DD-PBE0": 6.51, "r²SCAN": 6.31, "PBEsol": 5.32, "PBEsol on the mesh": 3.53}, "principal_values_in_HSE06_MHz": [-24.1, -21.8, 0.91], "axis_of_b_in_HSE06": "0.80 -0.43 -0.43", "quadrupole_coupling_eQVzz/h_MHz": {"HSE06": 47.8, "DD-PBE0": 47.3, "r²SCAN": 48.3, "PBEsol": 45.8, "PBEsol on the mesh": 45.3}, "η_in_HSE06": 0.55}, {"nucleus": "²⁹Si", "count": 1, "role": "the one with the most spin in HSE06", "place_Å": "-0.90 1.98 1.98", "neighbours": "3 Si at 2.34 to 2.36 Å and 1 Zn at 2.41 Å", "spin_on_each_atom": {"HSE06": 0.161, "DD-PBE0": 0.127, "r²SCAN": 0.123, "PBEsol": 0.1, "PBEsol on the mesh": 0.082}, "spin_in_its_sphere_in_HSE06": {"s": 0.007, "p": 0.07, "d": 0.001}, "isotropic_a_MHz": {"HSE06": -48.7, "DD-PBE0": -37.8, "r²SCAN": -44.7, "PBEsol": -33.7, "PBEsol on the mesh": -24.8}, "axial_b_MHz": {"HSE06": -22.8, "DD-PBE0": -17.9, "r²SCAN": -17.2, "PBEsol": -13.9}, "principal_values_in_HSE06_MHz": [-94.3, -26.0, -25.9], "axis_of_b_in_HSE06": "0.61 -0.56 -0.56"}, {"nucleus": "²⁹Si", "count": 1, "place_Å": "0.75 -2.21 -2.21", "from_the_nearest_atom_with_the_most_spin_Å": 6.16, "neighbours": "3 Si at 2.33 to 2.36 Å and 1 In at 2.54 Å", "spin_on_each_atom": {"HSE06": 0.054, "DD-PBE0": 0.051, "r²SCAN": 0.051, "PBEsol": 0.046, "PBEsol on the mesh": 0.034}, "spin_in_its_sphere_in_HSE06": {"s": 0.002, "p": 0.023, "d": 0.001}, "isotropic_a_MHz": {"HSE06": -9.6, "DD-PBE0": -7.9, "r²SCAN": -12.4, "PBEsol": -7.83, "PBEsol on the mesh": -5.34}, "axial_b_MHz": {"HSE06": -7.61, "DD-PBE0": -7.22, "r²SCAN": -7.11, "PBEsol": -6.41, "PBEsol on the mesh": -4.37}, "principal_values_in_HSE06_MHz": [-24.8, -2.05, -1.93], "axis_of_b_in_HSE06": "0.63 -0.55 -0.55"}, {"nucleus": "²⁹Si", "count": 2, "caution": "Some of these results are doubtful; see the notes after them.", "place_Å": "1.93 -0.89 2.01", "from_the_nearest_atom_with_the_most_spin_Å": 4.03, "neighbours": "3 Si at 2.32 to 2.37 Å and 1 Zn at 2.34 Å", "spin_on_each_atom": {"HSE06": 0.038, "DD-PBE0": 0.032, "r²SCAN": 0.031, "PBEsol": 0.028, "PBEsol on the mesh": 0.043}, "spin_in_its_sphere_in_HSE06": {"s": 0.001, "p": 0.016, "d": 0.001}, "isotropic_a_MHz": {"HSE06": -4.99, "DD-PBE0": -3.94, "r²SCAN": -6.24, "PBEsol": -4.66, "PBEsol on the mesh": -10.4}, "axial_b_MHz": {"HSE06": -5.59, "DD-PBE0": -4.61, "r²SCAN": -4.44, "PBEsol": -3.78, "PBEsol on the mesh": -5.34}, "principal_values_in_HSE06_MHz": [-16.2, 1.01, 0.18], "axis_of_b_in_HSE06": "0.77 -0.58 0.27", "notes_on_the_results": {"caution": ["Between the one k-point and the mesh, PBEsol differs by over a third in this shell's largest hyperfine coupling, so every method is rough there."]}}, {"nucleus": "²⁹Si", "count": 1, "place_Å": "-0.79 4.67 4.68", "from_the_nearest_atom_with_the_most_spin_Å": 3.81, "neighbours": "4 Si at 2.36 to 2.37 Å", "spin_on_each_atom": {"HSE06": 0.024, "DD-PBE0": 0.021, "r²SCAN": 0.021, "PBEsol": 0.018, "PBEsol on the mesh": 0.014}, "spin_in_its_sphere_in_HSE06": {"s": 0.001, "p": 0.011, "d": 0.001}, "isotropic_a_MHz": {"HSE06": -6.79, "DD-PBE0": -5.59, "r²SCAN": -8.39, "PBEsol": -5.48, "PBEsol on the mesh": -4.43}, "axial_b_MHz": {"HSE06": -3.68, "DD-PBE0": -3.15, "r²SCAN": -3.13, "PBEsol": -2.69, "PBEsol on the mesh": -1.92}, "principal_values_in_HSE06_MHz": [-14.1, -3.23, -3.01], "axis_of_b_in_HSE06": "-0.54 0.60 0.60"}, {"nucleus": "²⁹Si", "count": 2, "place_Å": "-3.53 4.70 1.95", "from_the_nearest_atom_with_the_most_spin_Å": 3.78, "neighbours": "4 Si at 2.35 to 2.36 Å", "spin_on_each_atom": {"HSE06": 0.023, "DD-PBE0": 0.02, "r²SCAN": 0.02, "PBEsol": 0.018, "PBEsol on the mesh": 0.015}, "spin_in_its_sphere_in_HSE06": {"s": 0.001, "p": 0.011, "d": 0.001}, "isotropic_a_MHz": {"HSE06": -5.39, "DD-PBE0": -4.47, "r²SCAN": -7.39, "PBEsol": -4.59, "PBEsol on the mesh": -3.88}, "axial_b_MHz": {"HSE06": -3.64, "DD-PBE0": -3.2, "r²SCAN": -3.17, "PBEsol": -2.75, "PBEsol on the mesh": -2.11}, "principal_values_in_HSE06_MHz": [-12.7, -1.86, -1.63], "axis_of_b_in_HSE06": "0.64 -0.60 -0.48"}, {"nucleus": "²⁹Si", "count": 2, "place_Å": "3.31 0.60 -2.16", "from_the_nearest_atom_with_the_most_spin_Å": 6.07, "neighbours": "4 Si at 2.35 to 2.36 Å", "spin_on_each_atom": {"HSE06": 0.019, "DD-PBE0": 0.017, "r²SCAN": 0.017, "PBEsol": 0.015, "PBEsol on the mesh": 0.014}, "spin_in_its_sphere_in_HSE06": {"p": 0.009, "d": 0.001}, "isotropic_a_MHz": {"HSE06": -1.26, "DD-PBE0": -1.06, "r²SCAN": -3.73, "PBEsol": -1.74, "PBEsol on the mesh": -1.1}, "axial_b_MHz": {"HSE06": -3.0, "DD-PBE0": -2.68, "r²SCAN": -2.67, "PBEsol": -2.38, "PBEsol on the mesh": -1.69}, "principal_values_in_HSE06_MHz": [-7.26, 1.84, 1.64], "axis_of_b_in_HSE06": "0.64 -0.42 -0.64"}], "agreement_between_methods": {"about": "Each is against HSE06. The overlap is 1 − Σ|s − s′|/Σ(|s| + |s′|) over all atoms, and is 1 where their spins are the same. The counts and the mean are over the shells above that have a principal value of 5 MHz or more in HSE06, and the mean is of the changes' sizes, in the principal value whose axis lies nearest to that of HSE06's largest.", "DD-PBE0": {"overlap_of_the_atoms'_spins": 0.92, "shells_with_the_same_sign_of_a": "8 of 8", "same_strongest_shell": true, "mean_change_in_the_largest_principal_value_percent": 18}, "r²SCAN": {"overlap_of_the_atoms'_spins": 0.91, "shells_with_the_same_sign_of_a": "8 of 8", "same_strongest_shell": true, "mean_change_in_the_largest_principal_value_percent": 15}, "PBEsol": {"overlap_of_the_atoms'_spins": 0.85, "shells_with_the_same_sign_of_a": "8 of 8", "same_strongest_shell": true, "mean_change_in_the_largest_principal_value_percent": 30}}, "host_crystal": {"space_group": "Fd-3m", "primitive_cell_Å": ["0.0000 2.7221 -2.7221", "-2.7221 -2.7221 0.0000", "0.0000 2.7221 2.7221"], "supercell_matrix": [[-3, -6, -3], [-3, 0, 3], [-3, 0, -3]], "nearest_image_Å": 16.3}, "run_times": ["a rough start in PBEsol or PBEsol+U, an HSE06 relaxation, and the couplings in HSE06 and then in the three other methods, and in PBEsol on a mesh, in VASP (216 atoms): 7,111 s on 32 vCPUs (AMD EPYC)."]}